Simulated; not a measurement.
{"formula": "Sr2BiZrO6", "space_group": "P2_1/c", "property": "optical response and colour of a metal", "method": {"name": "r²SCAN", "program": "dft", "known_error": "In our tests on 21 metals, its reflectance near 633 nm missed the measured one by 4 percentage points in the median, but by 19 to 28 in copper, TiN and AuAl₂, and in an earlier test by 38 in VN."}, "notes": ["The spectrum is that of independent particles, without local fields or spin–orbit coupling. The free electrons' damping isn't calculated, but taken as 0.1 eV. The transitions between bands are smeared by 0.1 eV, and their lifetimes, which would smooth peaks and dips, are left out.", "A reflectance is a flat surface's at normal incidence, and the colour is that of its mirror reflection in daylight. They and ε are means over polarisations. The film is free-standing and has that mean ε, and the sunlight is AM1.5G. The sphere is far smaller than the wavelength, and a value for a range is a mean over photon energy. The dip is the lowest clear local minimum from 390 to 750 nm, and its place is only rough.", "The lowest plasmon is taken as the first energy at which ε₁ rises through zero with an ε₂ under 2, or under 5 if that zero is sharp. The strongest peak of energy loss can lie far higher."], "caution": "The crystal's structure or ground state is in some doubt; see the notes after the results.", "values": {"unscreened_plasma_energy_of_free_electrons_eV": 2.31, "polarisation_of_plasmon_and_onset": "none, as they are those of the mean ε", "lowest_plasmon_eV": 1.01, "interband_onset_eV": 2.11, "width_of_clear_window_above_plasmon_eV": 1.1, "reflectance_percent": {"450 nm": 9, "550 nm": 25, "633 nm": 16, "650 nm": 15}, "permittivity_at_633_nm": {"ε1": 5.5, "ε2": 0.12}, "dip_in_reflectance": {"wavelength_nm": 440, "reflectance_percent": 8}, "interband_ε2": {"0.5 eV": 0.04, "0.75 eV": 0.0, "1 eV": 0.0, "1.25 eV": 0.0, "1.5 eV": 0.0, "2 eV": 0.14, "3 eV": 0.92, "5 eV": 1.5}, "colour_CIELAB": {"L*": 54, "a*": -20, "b*": 25, "C*": 32}, "sunlight_absorbed_by_an_opaque_piece_percent": 79, "daylight_through_a_10_nm_film_percent": 70, "width_of_hyperbolic_range_eV": 0.0, "absorption_of_a_small_sphere_in_water_um2_per_um3": {"400 to 700 nm": 9.4, "700 to 1350 nm": 1.8}, "mean_interband_ε2_from_800_to_2500_nm": 0.0}, "structure": {"cell": {"a": 5.871, "b": 5.99, "c": 10.209, "beta": 125.04}, "sites": [["Sr", "4e", 0.2603, 0.0437, 0.7497], ["Bi", "2a", 0, 0, 0], ["Zr", "2d", 0.5, 0, 0.5], ["O", "4e", 0.167, 0.0315, 0.2585], ["O", "4e", 0.2605, 0.6988, 0.0468], ["O", "4e", 0.3536, 0.2146, 0.05]], "relaxed_in": "r²SCAN", "starting_structure": "a calculated one from the Alexandria database"}, "ground_state": {"method": "r²SCAN", "program": "dft", "energy_above_hull_meV_per_atom": 55, "magnetic_order": "none"}, "notes_on_the_results": {"notes": ["With the transitions between bands, the lowest plasmon lies at 1.01 eV, where the mean ε₁ rises through zero and ε₂, with the free electrons' part, is 0.51.", "Up to 8 eV, the mean ε₂ of the transitions between bands has local peaks of 5.5 at 2.4 eV, 1.2 at 4.2 eV and 6.1 at 6.7 eV. It first reaches 1 at 2.11 eV. It stays under 1 from the plasmon up to 2.11 eV, which is a clear window of 1.10 eV.", "Between 0.5 and 5 eV, a small sphere of it in water absorbs with its most prominent peak at 0.79 eV, where its cross-section for each volume is 76 μm² per μm³ and ε is −3.5 + 1.1i for the polarisation that absorbs most. The sphere's plasmon needs ε₁ near −3.5 and a small ε₂.", "The remaining notes are on the crystal's structure and ground state.", "By the formula's charges, its Bi has a partly filled s shell, so in the real crystal those ions may split into two valences and open a gap. In our tests BaBiO₃, SrBiO₃ and BiO₂ were metals with one Bi site, but had gaps in lower forms with two."]}, "run_times": {"this_property": ["r²SCAN single point with independent-particle optics (20 atoms, 216 k-points, 120 empty bands): 25 min on 16 vCPUs (AMD EPYC)."]}}